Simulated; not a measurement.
{"formula": "MgNiSi2O6", "space_group": "C2/c", "property": "band gap and magnetic moments under pressure", "method": {"name": "r²SCAN+U (U = 2.4 eV on Ni), from cells of slightly less and more volume with the shape and atoms relaxed, at 0 K", "program": "dft", "known_error": "In our tests of r²SCAN on nine mostly stiff crystals without moments, the gap's dE/d ln V was on average 1.0 eV from the measured one and its dE/dP 7 meV per GPa, though a soft crystal's error per GPa can be many times that, and those tests say nothing of a magnet's slopes."}, "notes": ["The remaining notes are on the crystal's structure and ground state.", "In our tests on oxides of divalent Mn or Ni, the gap in r²SCAN with a U was mostly too narrow, by up to 1.8 eV.", "r²SCAN+U can choose the wrong magnetic order, or give one to a crystal that really has none."], "caution": "Some of these results are doubtful; see the notes after them.", "structure": {"cell": {"a": 9.393, "b": 8.787, "c": 4.976, "beta": 102.12}, "sites": [["Mg", "4e", 0, 0.2687, 0.25], ["Ni", "4e", 0, 0.9057, 0.25], ["Si", "8f", 0.2007, 0.4097, 0.7891], ["O", "8f", 0.1227, 0.0919, 0.1412], ["O", "8f", 0.121, 0.2656, 0.6328], ["O", "8f", 0.1463, 0.4408, 1.0835]], "relaxed_in": "r²SCAN+U (U = 2.4 eV on Ni)", "starting_structure": "a calculated one from the Materials Project"}, "values": {"gap_slope_with_pressure_meV_per_GPa": null, "gap_slope_with_log_volume_eV": null, "least_direct_gap_slope_with_log_volume_eV": -2.2, "log_moment_slope_with_log_volume": 0.0, "hydrostatic_bulk_modulus_GPa": 124}, "ground_state": {"method": "r²SCAN+U", "program": "dft", "energy_above_hull_meV_per_atom": 14, "band_gap_eV": 4.62, "magnetic_order": "antiferromagnetic"}, "notes_on_the_results": {"notes": ["With 2% less and more volume (steps of 0.02 in ln V), and the shape and atoms relaxed, in the same magnetic order, the pressure changes by +2.74 and −2.24 GPa, which is a bulk modulus of 124 GPa. Each 1% of volume changes a by 0.38%, b by 0.39% and c by 0.34%, and the angles too.", "The r²SCAN+U gap changes by +28 meV when squeezed and by −40 meV when stretched. Those make no single slope, as the top of the valence bands moves to another k-point when stretched. The squeezed side alone gives a dE/d ln V of −1.40 eV and the stretched side −1.99, and neither counts as a result.", "The least direct gap changes by +41 meV when squeezed and by −47 meV when stretched, so its dE/d ln V is −2.20 eV and its dE/dP is 17.7 meV per GPa.", "The integral of the spin density's size, which is 0.20 μB per atom, changes by 0.00% when squeezed and by −0.01% when stretched, so d ln m/d ln V is 0.00.", "The remaining notes are on the crystal's structure and ground state.", "The crystal's relaxation moved far from the starting structure."]}, "run_times": {"this_property": ["r²SCAN+U relaxation in a fixed cell, 9 runs (40 atoms, 108 k-points, spin-polarised): from 46 s (4 steps) to 83 s (5 steps) on 16 vCPUs (AMD EPYC), summing to 9.4 min.", "r²SCAN+U single point with band energies, 3 runs (40 atoms, 108 k-points, spin-polarised): from 53 s (bands at 57 k-points) to 58 s (bands at 58 k-points) on 16 vCPUs (AMD EPYC), summing to 2.8 min.", "Together these used 3.3 vCPU-hours."]}}